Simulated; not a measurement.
{"step": "NiCp2* → Ni(Cp)* + (Cp)*", "covered_by": "N(CH3)2*, 4 in the cell, or 2.6 a nm²", "abbreviations": {"Cp": "cyclopentadienyl, C5H5"}, "face": "NiSi(111)", "about": "Part of a network of reactions for the thermal atomic layer deposition of NiSi on itself. The slab was cut from the crystal at rev-vdW-DF2's lattice (a = 5.156, b = 3.364, c = 5.600 Å), and is 8.2 Å thick, with its lowest 57% of atoms held and Ni and Si outermost. In rev-vdW-DF2 it had the lowest surface energy, by only 1 to 3%, of 39 endings of 9 low-index faces that aren't polar, each in its smallest cell, at chemical potentials midway between those of the film's equilibria with its two neighbouring solids. In rev-vdW-DF2's tests of this slab with Cl, CO and an adatom, a finer k-mesh than the energies' moved an energy of adsorption by up to 0.01 eV (0.8%), a wider cell (where the site was the same) by 0.009 eV (0.7%), and more held layers by 0.03 eV (2.3%), where the percentages are of those energies' mean size.", "method": "Plane-wave PAW DFT in our DFT code. rev-vdW-DF2 made the structures and vibrations, from starts that learned potentials proposed, and r²SCAN+rVV10, optB88-vdW and RPBE are single points on those structures. optB88-vdW is close kin to rev-vdW-DF2, so their agreement shows little. RPBE has no dispersion, so it binds large fragments too weakly, to the slab and to each other. A star marks what is adsorbed. Energies are electronic, with no zero-point energy unless they say so. PET-MAD ran with D3 dispersion. The slab is Ni56Si64, with its lowest 68 atoms held, in a cell of 1.54 nm² by 27.5 Å, with a dipole correction. Its k-mesh is 2×2 shifted for structures and 3×3 shifted for energies, which are extrapolated from a Gaussian smearing of 0.2 eV. Each energy had a search for lower electronic states. rev-vdW-DF2's also tested for a magnet, and the other methods have spin only where it found one. In a bond or a structure the slab's atoms are marked (s) and the layer's (l), and z is from the slab's highest atom under the layer alone. Atoms count as bonded within 1.22 times the sum of their covalent radii plus 0.1 Å, and hollows of different stacking aren't told apart. Wavenumbers are with the slab held still, so by the reduced mass the stretch of a bond to one of its atoms is too low, by up to about half where that atom is much the lighter. The layer is held still too, so the stretch of a heavy atom's bond to one of its light atoms can be several times too low. The layer's copies are spectators, and whatever the equation names is added to them. Every structure has that same count, which stay whole on the slab but are arranged anew, and its energy is taken against the layer alone, as its own search arranged it, which needn't be the lowest way. What is added can squeeze the spectators into the rest of a small cell, which can cost more than on a wide face at this coverage. Only a metal atom that is added, bare or in a complex, may bond to spectators, and not if one of its ligands is their like. Any other bond to one counts as another species, and so as another step. Whether such a layer would form, or last at a process's temperature, isn't tested here. Each reactant and product is at its lowest found, in a cell of its own with the whole layer. But NiCp2* was sought by landing the free molecule, so a lower form may lie behind a barrier. A path may pass through such a form, and the values still count from the given one.", "the_layer_alone_in_rev-vdW-DF2": {"copies_by_their_bonds": {"N to 1 Si": 4}}, "search": "The learned potential PET-MAD began 32 scans, tried tops in 32 further arrangements of the spectators, and refined the lowest. DFT tried 3 of its lowest paths, and a lower one may exist. Moves between sites, of the spectators too, are taken to be faster than the step.", "known_errors": ["Against 15 barriers of small molecules on Ru, Rh, Ir and NiAl, derived from measurements (three are those of functionals that match molecular beams, one of them RPBE), the mean absolute error was 0.41 eV (46% of the mean size) in rev-vdW-DF2, 0.50 (55%) in r²SCAN+rVV10, 0.35 (39%) in optB88-vdW and 0.16 (18%) in RPBE. On average rev-vdW-DF2 put the 7 from the gas 0.56 eV (77%) too low, the 5 splittings on the surface 0.29 eV (31%) too low and the 3 recombinations 0.28 eV (22%) too high. In rev-vdW-DF2, 29 differences between them of over 0.2 eV (0.87 on average) were 58% off, and 86% had the right sign. So rev-vdW-DF2 missed our pass mark (0.2 eV and 25%, with differences under 50% off and 85% right in sign). RPBE met it. Trends between faces are barely tested. No measured case had a halogen, a precursor or a large ligand, or was on Mo or a silicide.", "In all 26 whole reactions that were checked against tabulated enthalpies (of metal halides, carbonyls and RuO₄), all four methods put the way from the gaseous precursor to the film too far uphill, by a mean 1.6 to 1.9 eV a molecule (47% to 57% of the mean size). Their spread doesn't show this error, and how it's shared among the steps is unknown.", "That check is of clean faces. Among spectators only two values were checked, water's binding among O on Ru and CO's barrier to burning among O on Rh (with 0.44 of a layer, against the measured 0.5), and the mean absolute error was 0.18 eV (20% of the mean size) in rev-vdW-DF2, 0.33 (37%) in r²SCAN+rVV10, 0.18 (21%) in optB88-vdW and 0.27 (30%) in RPBE. These are too few for a pass.", "A lower arrangement may exist. A fragment that is no step's reactant has seldom had such a start.", "Of 161 random states and tops on covered faces, a search twice as long from another seed found one lower by over 0.1 eV for 29 (18%), by 1.12 eV at most, and only a higher one for 25. It found one for 1 of the 2 that had none.", "In 14 random cases with no spin in the narrower cells, VASP's r²SCAN+rVV10 gave the saddles' heights over their two ends within 0.008 eV of this program's on average (1.0% of their mean size), and 0.04 eV at worst."], "outcome": "On the lowest proposed path DFT couldn't converge this step's saddle, so the barrier is only an estimate, which may be too high or too low. The top is no stationary point: DFT relaxed it with its reacting coordinates held where PET-MAD's path was highest, and with springs on any other bond within the adsorbate that was about to part. Its distances from the slab were held too, as a first relaxation slid away from that point or was otherwise unsound. ", "top_above_the_reactants_eV": {"clean": {"rev-vdW-DF2": 1.35, "r²SCAN+rVV10": 1.48, "optB88-vdW": 1.35, "RPBE": 1.57}}, "top_above_the_free_molecule_eV": {"clean": {"rev-vdW-DF2": -0.56, "r²SCAN+rVV10": -0.29, "optB88-vdW": -0.56, "RPBE": 0.9}}, "in_rev-vdW-DF2": {"apart": {"NiCp2*": "C to 1 Si (×2)"}, "at_the_top": {"bonds_to_the_slab_Å": {"C14–Si(s)": [1.95], "C16–Si(s)": [1.93], "C18–Si(s)": [1.96]}, "own_bonds_Å": {"Ni1–C2": 2.1, "Ni1–C4": 2.08, "C2–C4": 1.43, "Ni1–C6": 2.09, "C4–C6": 1.44, "Ni1–C8": 2.13, "C6–C8": 1.42, "Ni1–C10": 2.12, "C2–C10": 1.43, "C8–C10": 1.43, "C12–C14": 1.5, "C14–C16": 1.55, "Ni1–H17": 1.65, "C16–H17": 1.17, "C16–C18": 1.54, "C12–C20": 1.35, "C18–C20": 1.5}, "bader_charge_e": -1.64, "bader_charges_e": {"Ni1": 0.52, "C2": -0.11, "C4": -0.13, "C6": -0.12, "C8": -0.11, "C10": -0.11, "C12": -0.06, "C14": -0.56, "C16": -0.59, "C18": -0.56, "C20": -0.06}, "work_function_eV": {"the_layer_alone": 3.89, "with_it": 3.88}, "moment_of_the_cell_μB": 1.21, "wavenumbers_cm-1": "45i 51 54 68 81 88 136 153 240 249 263 269 339 366 420 553 568 586 645 682 724 749 761 770 773 789 809 817 852 855 893 901 909 968 978 979 998 1011 1029 1031 1032 1080 1103 1171 1210 1240 1290 1308 1311 1316 1391 1408 1548 2277 2985 2997 3079 3104 3121 3129 3139 3142 3154", "to_the_nearest_spectators_Å": ["H19–H(l) 2.24", "Ni1–H(l) 2.33", "H21–H(l) 2.45"]}}, "notes": ["On the clean face, the saddle's mode hardly changes the reacting Ni–C distance, so it's mainly another motion, such as a turn, a slide or an approach to the slab.", "In RPBE the reactant lies above the free molecule at this structure, so barriers and rates from that state mean little there."], "doubts": ["The barrier to getting through the layer from the gas has no estimate here, and may be what limits this step."], "run_times": ["a search for a fragment's layers with the learned potential PET-MAD (228 atoms): 10,190 s on 16 vCPUs (Intel Xeon).", "anneals by molecular dynamics, and relaxations with a learned potential, and not DFT (156 atoms): 132 s on one shared H100.", "relaxations with a learned potential, and not DFT (156 atoms): 4 s on one shared H100.", "rev-vdW-DF2 relaxation of a slab in our DFT code, 4 runs (156 atoms): 321 to 933 s each on 16 vCPUs (AMD EPYC, Intel Xeon).", "rev-vdW-DF2 single point on a slab in our DFT code, with a search for lower electronic states, 3 runs (156 atoms): 68 to 807 s each on 16 vCPUs (AMD EPYC, Intel Xeon).", "a search for a fragment's poses with the learned potential PET-MAD (141 atoms): 1,757 s on 16 vCPUs (AMD EPYC).", "a search for a step's saddles with the learned potential PET-MAD, 2 runs (141 to 177 atoms): 3,829 to 5,424 s each on 16 vCPUs (AMD EPYC, Intel Xeon).", "a search for a fragment's poses among spectators with the learned potential PET-MAD (177 atoms): 774 s on 16 vCPUs (AMD EPYC).", "rev-vdW-DF2 search for a saddle and its ends in our DFT code, with the learned potential PET-MAD choosing the steps (177 atoms): 13,677 s on 16 vCPUs (AMD EPYC).", "r²SCAN+rVV10 single point on a slab in our DFT code, with a search for lower electronic states (156 atoms): 366 s on 16 vCPUs (Intel Xeon).", "optB88-vdW single point on a slab in our DFT code, with a search for lower electronic states (156 atoms): 122 s on 16 vCPUs (Intel Xeon).", "RPBE single point on a slab in our DFT code, with a search for lower electronic states (156 atoms): 94 s on 16 vCPUs (Intel Xeon).", "rev-vdW-DF2 relaxation of a held top in our DFT code, with the learned potential PET-MAD choosing the steps (177 atoms): 325 s on 16 vCPUs (AMD EPYC).", "rev-vdW-DF2 single point on a slab in our DFT code, with a search for lower electronic states (177 atoms): 418 s on 32 vCPUs (Intel Xeon).", "r²SCAN+rVV10 single point on a slab in our DFT code, with a search for lower electronic states (177 atoms): 414 s on 32 vCPUs (AMD EPYC).", "optB88-vdW single point on a slab in our DFT code, with a search for lower electronic states (177 atoms): 426 s on 32 vCPUs (Intel Xeon).", "RPBE single point on a slab in our DFT code, with a search for lower electronic states (177 atoms): 550 s on 32 vCPUs (Intel Xeon).", "rev-vdW-DF2 force constants of an adsorbate by finite differences in our DFT code, 4 runs (177 atoms): 1,998 to 5,589 s each on 16 vCPUs (AMD EPYC, Intel Xeon)."]}